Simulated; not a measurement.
{"formula": "ScMgNiPt", "space_group": "F-43m", "property": "plasma frequency and Fermi velocity", "method": {"name": "r²SCAN", "program": "The DFT code and BoltzTraP2 26.3.1", "known_error": "In our tests on 28 metals, its plasma frequencies missed the measured ones by 13% in the median and were mostly too high, most of all in the magnets Fe and FeSn, at 1.7 and 2.6 times the measured."}, "notes": ["BoltzTraP2 interpolated the bands from 286 irreducible k-points. The sums over the Fermi surface are at 300 K, without spin–orbit coupling. The plasma frequency is Drude's, unscreened. All electrons are taken to have one mean free path λ, which isn't calculated. Correlations that make electrons heavier are left out."], "structure": {"cell": {"a": 6.31}, "sites": [["Sc", "4a", 0, 0, 0], ["Mg", "4b", 0.5, 0.5, 0.5], ["Ni", "4c", 0.25, 0.25, 0.25], ["Pt", "4d", 0.75, 0.75, 0.75]], "relaxed_in": "r²SCAN", "starting_structure": "a calculated one from the Alexandria database"}, "values": {"plasma_frequency_eV": 6.37, "rms_fermi_velocity_1e5_m_per_s": 6.36, "resistivity_times_mean_free_path_1e-16_ohm_m2": 8.12}, "ground_state": {"method": "r²SCAN", "program": "dft", "energy_above_hull_meV_per_atom": 47, "magnetic_order": "none"}, "notes_on_the_results": {"notes": ["On their own k-mesh, these sums have 0.60 states per eV and atom at the Fermi level."]}, "run_times": {"this_property": ["r²SCAN single point with band energies, 5 runs (4 atoms, 9×9×9 k-mesh): from 5 s (bands at 56 k-points) to 17 s (bands at 320 k-points) on 4 vCPUs (AMD EPYC), summing to 53 s.", "BoltzTraP2, band interpolation and Boltzmann transport, 3 runs (4 atoms, 4 bands): from 10 s (56 irreducible k-points) to 13 s (286 irreducible k-points) on 4 vCPUs (AMD EPYC), summing to 36 s.", "Together these used 5.9 vCPU-minutes."]}}